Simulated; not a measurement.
{"formula": "C2HAg2ClN2S2", "space_group": "P2_1/c", "property": "orbital make-up of the electronic states", "method": {"name": "r²SCAN+rVV10, with Löwdin's projections of the states", "program": "our DFT code", "known_error": "In our tests on 61 crystals, our DFT code and VASP agreed within 0.05 eV on a centre and 1 point on a share nine times in ten, but another choice of orbitals often changes a share by 10 to 60% of itself, and typically moves a centre by 0.1 eV, or by 0.3 for an early metal's d and 0.7 for a metal's p."}, "notes": ["Our DFT code projects the states on free atoms' orbitals, made orthogonal by Löwdin's method, and our own script averages over energy, so counts and shares are approximate.", "A shell's centre is the mean energy of the middle 80% of its filled states, over all its element's atoms, and its marks are the means around their 10% and 90% points. Its count includes its share of the bonds, so a formally empty shell has one too.", "Energies are from the valence-band top, and states are counted down to −12 eV. A shell may have gaps between its marks, so its centre is a mean and needn't be a level. Weight in a distant band can pull a mark far out, and the centre too.", "The shares of the highest filled and the lowest empty state are means over any states that are degenerate with them. Those within 0.3 eV can differ, since a flatter band nearby can outweigh that state.", "The rest of the states lies in shells that aren't named, such as most elements' outer s, or in no orbital, as between the atoms. Most metals' empty p shells aren't projected on, so their neighbours' counts and shares take in part of that weight.", "The remaining notes are on the crystal's structure and ground state.", "r²SCAN+rVV10 puts Cu's and Ag's filled d levels too high, so such a compound's gap is typically 0.6 to 1.1 eV too narrow, and can close."], "caution": "Some of these results are doubtful; see the notes after them.", "values": {"filled_shells": {"Ag 4d": {"electrons_per_atom": 9.9, "centre_eV": -2.68, "lower_mark_eV": -4.3, "upper_mark_eV": -1.1}, "C 2p": {"electrons_per_atom": 2.4, "centre_eV": -6.32, "lower_mark_eV": -10.7, "upper_mark_eV": -2.5}, "N 2p": {"electrons_per_atom": 3.4, "centre_eV": -5.79, "lower_mark_eV": -11.2, "upper_mark_eV": -1.9}, "H 1s": {"electrons_per_atom": 0.7, "centre_eV": -8.18, "lower_mark_eV": -11.4, "upper_mark_eV": -5.5}, "S 3p": {"electrons_per_atom": 4.1, "centre_eV": -4.21, "lower_mark_eV": -8.2, "upper_mark_eV": -0.8}, "Cl 3p": {"electrons_per_atom": 5.7, "centre_eV": -2.6, "lower_mark_eV": -4.0, "upper_mark_eV": -0.9}}, "shares_within_0.3_eV_of_the_valence_band_top_percent": {"S 3p": 41, "Ag 4d": 32, "Cl 3p": 10, "N 2p": 9, "C 2p": 4, "the rest": 5}, "shares_within_0.3_eV_of_the_conduction_band_bottom_percent": {"C 2p": 47, "S 3p": 23, "N 2p": 13, "Ag 4d": 1, "Cl 3p": 1, "the rest": 14}, "shares_of_the_highest_filled_state_percent": {"S 3p": 43, "Ag 4d": 31, "Cl 3p": 10, "N 2p": 9, "C 2p": 4, "the rest": 4}, "shares_of_the_lowest_empty_state_percent": {"C 2p": 46, "S 3p": 26, "N 2p": 11, "Ag 4d": 1, "Cl 3p": 1, "the rest": 15}}, "structure": {"cell": {"a": 3.841, "b": 11.14, "c": 15.342, "beta": 91.96}, "sites": [["Ag", "4e", 0.0733, 0.0128, 0.4048], ["Ag", "4e", 0.386, 0.2117, 0.2266], ["C", "4e", 0.3927, 0.6451, 0.5987], ["C", "4e", 0.4501, 0.219, 0.5147], ["N", "4e", 0.3452, 0.1843, 0.4357], ["N", "4e", 0.4379, 0.2385, 0.8718], ["H", "4e", 0.2986, 0.5748, 0.6408], ["S", "4e", 0.3303, 0.645, 0.4873], ["S", "4e", 0.3868, 0.1407, 0.6091], ["Cl", "4e", 0.1047, 0.5506, 0.2686]], "relaxed_in": "r²SCAN+rVV10", "starting_structure": "a measured one from the Crystallography Open Database"}, "ground_state": {"method": "r²SCAN+rVV10", "program": "our DFT code", "energy_above_hull_meV_per_atom": 254, "magnetic_order": "none"}, "notes_on_the_results": {"notes": ["What a shell has below the lowest energy that is counted, as in the 2s bands of N, O and F, is left out, so its count can be short. That limit may run through a band here, so the marks and centres of C 2p, N 2p and H 1s may depend on it."]}, "run_times": {"this_property": ["Our DFT code, r²SCAN+rVV10 single point with density of states (40 atoms, 63 k-points, 300-point k-mesh for the density of states): 2.3 min on 16 vCPUs (AMD EPYC)."]}}